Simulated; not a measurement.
{"material": "amorphous Al₀.₉Ga₀.₁O₁.₅ on GaN", "family": "amorphous insulators on GaN and silicon carbide", "design": {"channel": "GaN", "host": "Al", "guest": "Ga", "share": 0.1, "nitrogen": 0}, "what": "one periodic stack of amorphous Al₀.₉Ga₀.₁O₁.₅ and GaN(0001), with two interfaces", "formula": "Al47Ga125H18N120O87", "method": "Quenched from the melt with the learned potential PET-MAD, and partly relaxed in r²SCAN with the channel's inner planes held. The barriers use this stack's line-up, HSE06 edges for the channel, and dielectric-dependent PBE0 edges for the vibrating glass. The channel is two mirrored halves, whose backs are capped with hydrogen and face each other across a gap.", "check_against_measurements": {"summary": "Barriers for holes were compared with 18 photoemission values from three groups, mostly of simple oxides on GaN. A change of insulator within one group's values was 0.63 eV off, against 1.03 eV for predicting no change, but among the metal oxides alone it was hardly better than predicting no change. Barriers for electrons failed the same check (1.6 eV off, no better than no change), and oxynitrides, the interface's own dipole and the other properties are unchecked.", "properties": {"barrier for holes": {"bar": "missed, with an error in a change of 0.63 eV, where 0.5 was allowed and predicting no change gives 1.03", "least_change_taken_as_resolved": "0.65 eV"}}, "failed": {"barrier for electrons": "an error in a change of 1.63 eV, against a bar of 0.50 and 1.60 for predicting no change"}}, "known_limit": "Against 12 measured cases on GaN and SiC, ten of this method's conduction edges were within about 0.8 eV, as often high as low. MgO's was about 3 eV too low, and that of an oxide of Al and Ti 1.5 eV too high. So a change in the barrier for electrons between insulators was no better than predicting none.", "caveats": ["By our own rule, a cell is partly crystallised if its cations' strongest Bragg peak is over half a perfect crystal's. Glassy ones have 0.15 to 0.4 of it, and some lie between.", "The hybrid's gaps of these glasses can miss those of real films by about 2 eV either way. Silica's is 9.9 eV against a measured 8.9 (Afanas'ev and Stesmans, 2000), and MgO's barriers on GaN are 2.3 eV for holes and 0.1 for electrons, against a measured 1.2 and 2.8 (Supardan and colleagues, 2019)."], "against_photoemission": "This very pair wasn't compared. In the check's Al₂O₃ on GaN, the insulator's conduction edge over the channel's valence edge is 0.13 eV above the median of 3 series of measurements (whose values span 0.8 eV), and the barrier for holes is within 0.1 eV of the median of 2 series of measurements (whose values span 0.8 eV). This design may miss by another amount.", "quench_ps": 13.8, "partly_crystallised": false, "strongest_bragg_peak_of_the_cations": 0.13, "barriers_ev": {"electrons": 2.516, "holes": 1.127}, "r2scan_gap_at_one_k_point_ev": 1.452, "largest_force_left_ev_angstrom": 0.05, "structure_from_learned_potential": {"lattice_angstrom": [[9.567, 5.524, 0.0], [-9.567, 5.524, 0.0], [0.0, 0.0, 45.601]], "sites_fractional": [["Ga", 0.9875, 0.4856, 0.6158], ["Ga", 0.1656, 0.8323, 0.6145], ["Ga", 0.0045, 0.0023, 0.6159], ["Ga", 0.163, 0.3321, 0.6142], ["Ga", 0.3349, 0.6707, 0.6169], ["Ga", 0.3271, 0.1622, 0.6136], ["Ga", 0.4983, 0.501, 0.6147], ["Ga", 0.6731, 0.8294, 0.6149], ["Ga", 0.4989, 0.0013, 0.6166], ["Ga", 0.661, 0.3315, 0.6151], ["Ga", 0.8334, 0.6625, 0.6145], ["Ga", 0.8326, 0.1621, 0.6147], ["N", 0.1609, 0.6594, 0.6035], ["N", 0.3319, 0.9965, 0.6002], ["N", 0.1649, 0.1665, 0.6003], ["N", 0.3318, 0.5029, 0.6018], ["N", 0.5051, 0.8357, 0.6028], ["N", 0.4941, 0.3321, 0.6011], ["N", 0.6675, 0.6628, 0.6002], ["N", 0.8359, 0.998, 0.601], ["N", 0.6658, 0.1656, 0.6021], ["N", 0.8287, 0.4957, 0.6004], ["N", 0.9988, 0.8326, 0.6018], ["N", 0.9954, 0.3283, 0.6], ["Ga", 0.1657, 0.665, 0.5592], ["Ga", 0.3335, 0.9996, 0.558], ["Ga", 0.1662, 0.1666, 0.5579], ["Ga", 0.3332, 0.5006, 0.5587], ["Ga", 0.501, 0.834, 0.5591], ["Ga", 0.4994, 0.3336, 0.5583], ["Ga", 0.6669, 0.6662, 0.558], ["Ga", 0.8341, 0.9999, 0.5583], ["Ga", 0.6666, 0.1665, 0.5588], ["Ga", 0.8328, 0.4993, 0.5581], ["Ga", 0.9997, 0.8335, 0.5585], ["Ga", 0.9993, 0.3328, 0.5579], ["N", 0.0, 0.5, 0.5443], ["N", 0.1667, 0.8333, 0.5443], ["N", 0.0, 0.0, 0.5443], ["N", 0.1667, 0.3333, 0.5443], ["N", 0.3333, 0.6667, 0.5443], ["N", 0.3333, 0.1667, 0.5443], ["N", 0.5, 0.5, 0.5443], ["N", 0.6667, 0.8333, 0.5443], ["N", 0.5, 0.0, 0.5443], ["N", 0.6667, 0.3333, 0.5443], ["N", 0.8333, 0.6667, 0.5443], ["N", 0.8333, 0.1667, 0.5443], ["Ga", 0.0, 0.5, 0.5014], ["Ga", 0.1667, 0.8333, 0.5014], ["Ga", 0.0, 0.0, 0.5014], ["Ga", 0.1667, 0.3333, 0.5014], ["Ga", 0.3333, 0.6667, 0.5014], ["Ga", 0.3333, 0.1667, 0.5014], ["Ga", 0.5, 0.5, 0.5014], ["Ga", 0.6667, 0.8333, 0.5014], ["Ga", 0.5, 0.0, 0.5014], ["Ga", 0.6667, 0.3333, 0.5014], ["Ga", 0.8333, 0.6667, 0.5014], ["Ga", 0.8333, 0.1667, 0.5014], ["N", 0.1667, 0.6667, 0.4873], ["N", 0.3333, 1.0, 0.4873], ["N", 0.1667, 0.1667, 0.4873], ["N", 0.3333, 0.5, 0.4873], ["N", 0.5, 0.8333, 0.4873], ["N", 0.5, 0.3333, 0.4873], ["N", 0.6667, 0.6667, 0.4873], ["N", 0.8333, 1.0, 0.4873], ["N", 0.6667, 0.1667, 0.4873], ["N", 0.8333, 0.5, 0.4873], ["N", 0.0, 0.8333, 0.4873], ["N", 1.0, 0.3333, 0.4873], ["Ga", 0.1667, 0.6667, 0.4444], ["Ga", 0.3333, 1.0, 0.4444], ["Ga", 0.1667, 0.1667, 0.4444], ["Ga", 0.3333, 0.5, 0.4444], ["Ga", 0.5, 0.8333, 0.4444], ["Ga", 0.5, 0.3333, 0.4444], ["Ga", 0.6667, 0.6667, 0.4444], ["Ga", 0.8333, 1.0, 0.4444], ["Ga", 0.6667, 0.1667, 0.4444], ["Ga", 0.8333, 0.5, 0.4444], ["Ga", 0.0, 0.8333, 0.4444], ["Ga", 1.0, 0.3333, 0.4444], ["N", 0.0, 0.5, 0.4304], ["N", 0.1667, 0.8333, 0.4304], ["N", 0.0, 0.0, 0.4304], ["N", 0.1667, 0.3333, 0.4304], ["N", 0.3333, 0.6667, 0.4304], ["N", 0.3333, 0.1667, 0.4304], ["N", 0.5, 0.5, 0.4304], ["N", 0.6667, 0.8333, 0.4304], ["N", 0.5, 0.0, 0.4304], ["N", 0.6667, 0.3333, 0.4304], ["N", 0.8333, 0.6667, 0.4304], ["N", 0.8333, 0.1667, 0.4304], ["Ga", 0.0, 0.5, 0.3875], ["Ga", 0.1667, 0.8333, 0.3875], ["Ga", 0.0, 0.0, 0.3875], ["Ga", 0.1667, 0.3333, 0.3875], ["Ga", 0.3333, 0.6667, 0.3875], ["Ga", 0.3333, 0.1667, 0.3875], ["Ga", 0.5, 0.5, 0.3875], ["Ga", 0.6667, 0.8333, 0.3875], ["Ga", 0.5, 0.0, 0.3875], ["Ga", 0.6667, 0.3333, 0.3875], ["Ga", 0.8333, 0.6667, 0.3875], ["Ga", 0.8333, 0.1667, 0.3875], ["N", 0.1667, 0.6667, 0.3734], ["N", 0.3333, 1.0, 0.3734], ["N", 0.1667, 0.1667, 0.3734], ["N", 0.3333, 0.5, 0.3734], ["N", 0.5, 0.8333, 0.3734], ["N", 0.5, 0.3333, 0.3734], ["N", 0.6667, 0.6667, 0.3734], ["N", 0.8333, 1.0, 0.3734], ["N", 0.6667, 0.1667, 0.3734], ["N", 0.8333, 0.5, 0.3734], ["N", 0.0, 0.8333, 0.3734], ["N", 1.0, 0.3333, 0.3734], ["H", 0.3333, 1.0, 0.3511], ["H", 0.1667, 0.1667, 0.3511], ["H", 0.3333, 0.5, 0.3511], ["H", 0.5, 0.8333, 0.3511], ["H", 0.6667, 0.6667, 0.3511], ["H", 0.6667, 0.1667, 0.3511], ["H", 0.8333, 0.5, 0.3511], ["H", 0.0, 0.8333, 0.3511], ["H", 1.0, 0.3333, 0.3511], ["Ga", 0.0108, 0.4991, 0.999], ["Ga", 0.1622, 0.8256, 0.9979], ["Ga", 0.0006, 0.0069, 0.9988], ["Ga", 0.1736, 0.3367, 0.9993], ["Ga", 0.3351, 0.665, 0.002], ["Ga", 0.3357, 0.1629, 0.0023], ["Ga", 0.5026, 0.5008, 0.0041], ["Ga", 0.6672, 0.8336, 0.002], ["Ga", 0.5029, 0.9957, 0.0001], ["Ga", 0.6665, 0.3316, 0.0003], ["Ga", 0.8332, 0.6709, 0.002], ["Ga", 0.8364, 0.1729, 0.9978], ["N", 0.1697, 0.6682, 0.0145], ["N", 0.3323, 0.9921, 0.0131], ["N", 0.1697, 0.1674, 0.014], ["N", 0.3337, 0.5004, 0.0155], ["N", 0.4999, 0.832, 0.0151], ["N", 0.5003, 0.3315, 0.0153], ["N", 0.6695, 0.669, 0.0165], ["N", 0.8345, 0.0043, 0.013], ["N", 0.668, 0.1649, 0.0137], ["N", 0.8386, 0.5009, 0.0121], ["N", 0.0043, 0.8399, 0.0128], ["N", 0.0041, 0.3307, 0.0141], ["Ga", 0.1667, 0.667, 0.0571], ["Ga", 0.3329, 0.9979, 0.0567], ["Ga", 0.1667, 0.167, 0.0569], ["Ga", 0.3323, 0.4996, 0.0578], ["Ga", 0.4999, 0.8334, 0.0576], ["Ga", 0.5002, 0.3327, 0.0578], ["Ga", 0.6674, 0.6675, 0.0584], ["Ga", 0.8342, 0.0015, 0.0565], ["Ga", 0.6675, 0.1662, 0.0567], ["Ga", 0.8344, 0.4998, 0.0563], ["Ga", 0.0017, 0.8353, 0.0565], ["Ga", 0.0005, 0.3327, 0.0567], ["N", 0.0, 0.5, 0.071], ["N", 0.1667, 0.8333, 0.071], ["N", 0.0, 0.0, 0.071], ["N", 0.1667, 0.3333, 0.071], ["N", 0.3333, 0.6667, 0.071], ["N", 0.3333, 0.1667, 0.071], ["N", 0.5, 0.5, 0.071], ["N", 0.6667, 0.8333, 0.071], ["N", 0.5, 0.0, 0.071], ["N", 0.6667, 0.3333, 0.071], ["N", 0.8333, 0.6667, 0.071], ["N", 0.8333, 0.1667, 0.071], ["Ga", 0.0, 0.5, 0.1139], ["Ga", 0.1667, 0.8333, 0.1139], ["Ga", 0.0, 0.0, 0.1139], ["Ga", 0.1667, 0.3333, 0.1139], ["Ga", 0.3333, 0.6667, 0.1139], ["Ga", 0.3333, 0.1667, 0.1139], ["Ga", 0.5, 0.5, 0.1139], ["Ga", 0.6667, 0.8333, 0.1139], ["Ga", 0.5, 0.0, 0.1139], ["Ga", 0.6667, 0.3333, 0.1139], ["Ga", 0.8333, 0.6667, 0.1139], ["Ga", 0.8333, 0.1667, 0.1139], ["N", 0.1667, 0.6667, 0.1279], ["N", 0.3333, 1.0, 0.1279], ["N", 0.1667, 0.1667, 0.1279], ["N", 0.3333, 0.5, 0.1279], ["N", 0.5, 0.8333, 0.1279], ["N", 0.5, 0.3333, 0.1279], ["N", 0.6667, 0.6667, 0.1279], ["N", 0.8333, 1.0, 0.1279], ["N", 0.6667, 0.1667, 0.1279], ["N", 0.8333, 0.5, 0.1279], ["N", 0.0, 0.8333, 0.1279], ["N", 1.0, 0.3333, 0.1279], ["Ga", 0.1667, 0.6667, 0.1709], ["Ga", 0.3333, 1.0, 0.1709], ["Ga", 0.1667, 0.1667, 0.1709], ["Ga", 0.3333, 0.5, 0.1709], ["Ga", 0.5, 0.8333, 0.1709], ["Ga", 0.5, 0.3333, 0.1709], ["Ga", 0.6667, 0.6667, 0.1709], ["Ga", 0.8333, 1.0, 0.1709], ["Ga", 0.6667, 0.1667, 0.1709], ["Ga", 0.8333, 0.5, 0.1709], ["Ga", 0.0, 0.8333, 0.1709], ["Ga", 1.0, 0.3333, 0.1709], ["N", 0.0, 0.5, 0.1849], ["N", 0.1667, 0.8333, 0.1849], ["N", 0.0, 0.0, 0.1849], ["N", 0.1667, 0.3333, 0.1849], ["N", 0.3333, 0.6667, 0.1849], ["N", 0.3333, 0.1667, 0.1849], ["N", 0.5, 0.5, 0.1849], ["N", 0.6667, 0.8333, 0.1849], ["N", 0.5, 0.0, 0.1849], ["N", 0.6667, 0.3333, 0.1849], ["N", 0.8333, 0.6667, 0.1849], ["N", 0.8333, 0.1667, 0.1849], ["Ga", 0.0, 0.5, 0.2278], ["Ga", 0.1667, 0.8333, 0.2278], ["Ga", 0.0, 0.0, 0.2278], ["Ga", 0.1667, 0.3333, 0.2278], ["Ga", 0.3333, 0.6667, 0.2278], ["Ga", 0.3333, 0.1667, 0.2278], ["Ga", 0.5, 0.5, 0.2278], ["Ga", 0.6667, 0.8333, 0.2278], ["Ga", 0.5, 0.0, 0.2278], ["Ga", 0.6667, 0.3333, 0.2278], ["Ga", 0.8333, 0.6667, 0.2278], ["Ga", 0.8333, 0.1667, 0.2278], ["N", 0.1667, 0.6667, 0.2419], ["N", 0.3333, 1.0, 0.2419], ["N", 0.1667, 0.1667, 0.2419], ["N", 0.3333, 0.5, 0.2419], ["N", 0.5, 0.8333, 0.2419], ["N", 0.5, 0.3333, 0.2419], ["N", 0.6667, 0.6667, 0.2419], ["N", 0.8333, 1.0, 0.2419], ["N", 0.6667, 0.1667, 0.2419], ["N", 0.8333, 0.5, 0.2419], ["N", 0.0, 0.8333, 0.2419], ["N", 1.0, 0.3333, 0.2419], ["H", 0.3333, 1.0, 0.2642], ["H", 0.1667, 0.1667, 0.2642], ["H", 0.3333, 0.5, 0.2642], ["H", 0.5, 0.8333, 0.2642], ["H", 0.6667, 0.6667, 0.2642], ["H", 0.6667, 0.1667, 0.2642], ["H", 0.8333, 0.5, 0.2642], ["H", 0.0, 0.8333, 0.2642], ["H", 1.0, 0.3333, 0.2642], ["Al", 0.1546, 0.8115, 0.7803], ["O", 0.6906, 0.0894, 0.8101], ["O", 0.1851, 0.2689, 0.8599], ["O", 0.1946, 0.7126, 0.7005], ["Ga", 0.9609, 0.8084, 0.7392], ["Al", 0.9758, 0.9567, 0.8276], ["O", 0.3365, 0.4538, 0.9065], ["O", 0.7578, 0.2917, 0.6977], ["Al", 0.2078, 0.0706, 0.786], ["O", 0.0912, 0.494, 0.9632], ["Al", 0.9101, 0.6057, 0.8173], ["O", 0.66, 0.539, 0.9204], ["Al", 0.3769, 0.5137, 0.9434], ["O", 0.3519, 0.1885, 0.764], ["O", 0.309, 0.9915, 0.7002], ["O", 0.187, 0.1661, 0.9085], ["O", 0.3379, 0.6526, 0.7462], ["O", 0.3855, 0.4242, 0.8171], ["O", 0.94, 0.7881, 0.8123], ["O", 0.8268, 0.7044, 0.9619], ["Al", 0.8919, 0.2837, 0.6774], ["Al", 0.5109, 0.5873, 0.8856], ["Al", 0.5723, 0.4702, 0.8216], ["Al", 0.5089, 0.8206, 0.9394], ["Ga", 0.6254, 0.8734, 0.719], ["O", 0.5734, 0.7013, 0.7003], ["O", 0.5159, 0.5542, 0.6542], ["O", 0.6041, 0.9042, 0.871], ["O", 0.6092, 0.285, 0.9623], ["O", 0.6941, 0.5392, 0.6996], ["O", 0.9373, 0.7011, 0.9046], ["O", 0.4926, 0.9801, 0.958], ["O", 0.0477, 0.457, 0.7529], ["O", 0.8269, 0.9196, 0.797], ["O", 0.3117, 0.1429, 0.6539], ["Al", 0.1685, 0.0208, 0.6803], ["O", 0.8805, 0.166, 0.763], ["O", 0.9022, 0.5974, 0.8558], ["Al", 0.1721, 0.3164, 0.8957], ["O", 0.5181, 0.5322, 0.9649], ["Al", 0.4242, 0.7875, 0.771], ["O", 0.483, 0.2504, 0.7066], ["O", 0.9094, 0.4201, 0.6532], ["O", 0.8, 0.9674, 0.9146], ["O", 0.2062, 0.1778, 0.7017], ["O", 0.8338, 0.1304, 0.6557], ["Al", 0.2702, 0.9463, 0.8458], ["O", 0.4713, 0.0151, 0.6565], ["O", 0.0386, 0.6994, 0.7507], ["O", 0.8043, 0.9745, 0.7072], ["O", 0.0829, 0.6526, 0.8025], ["Al", 0.6773, 0.3866, 0.9279], ["O", 0.0996, 0.9392, 0.7624], ["O", 0.1235, 0.1302, 0.8091], ["O", 0.245, 0.3433, 0.9604], ["O", 0.5703, 0.4475, 0.8617], ["O", 0.4701, 0.4493, 0.7413], ["Al", 0.7187, 0.2651, 0.8189], ["O", 0.7351, 0.4005, 0.8913], ["O", 0.3655, 0.713, 0.6578], ["Ga", 0.0392, 0.7217, 0.6823], ["O", 0.3942, 0.7256, 0.8057], ["Al", 0.97, 0.3982, 0.9348], ["O", 0.3027, 0.4713, 0.6985], ["O", 0.8873, 0.9901, 0.8547], ["O", 0.0098, 0.286, 0.7042], ["Al", 0.6823, 0.6583, 0.6737], ["O", 0.0156, 0.8604, 0.7006], ["Al", 0.3917, 0.7928, 0.8717], ["Al", 0.4741, 0.1275, 0.9458], ["Al", 0.6363, 0.2656, 0.7234], ["O", 0.2445, 0.9567, 0.807], ["Al", 0.0772, 0.5961, 0.7279], ["O", 0.113, 0.755, 0.9574], ["O", 0.4097, 0.6366, 0.8616], ["O", 0.1973, 0.3113, 0.7468], ["Al", 0.2006, 0.1725, 0.9464], ["Al", 0.7837, 0.4602, 0.6765], ["O", 0.1364, 0.3347, 0.6527], ["Al", 0.529, 0.2464, 0.7725], ["Al", 0.342, 0.2646, 0.7293], ["O", 0.8581, 0.2086, 0.9574], ["O", 0.9365, 0.5539, 0.7014], ["O", 0.4787, 0.9025, 0.7081], ["O", 0.5472, 0.1249, 0.7485], ["Al", 0.7622, 0.5772, 0.8828], ["O", 0.2078, 0.775, 0.8676], ["O", 0.6984, 0.7058, 0.878], ["Ga", 0.2094, 0.6746, 0.9365], ["Al", 0.6624, 0.6724, 0.9442], ["Al", 0.429, 0.6109, 0.8229], ["O", 0.5717, 0.2891, 0.8087], ["O", 0.3237, 0.87, 0.762], ["Al", 0.0213, 0.2844, 0.7439], ["Al", 0.2137, 0.1274, 0.8714], ["Al", 0.401, 0.9755, 0.7312], ["O", 0.7748, 0.7042, 0.7535], ["O", 0.1714, 0.8438, 0.6555], ["Al", 0.0416, 0.6599, 0.8811], ["O", 0.8762, 0.411, 0.8098], ["Al", 0.7677, 0.7335, 0.7957], ["Al", 0.8533, 0.9886, 0.671], ["O", 0.0235, 0.0712, 0.9588], ["O", 0.1163, 0.9662, 0.8547], ["Al", 0.3415, 0.8529, 0.6788], ["O", 0.7349, 0.826, 0.6537], ["O", 0.3746, 0.1404, 0.8629], ["O", 0.6228, 0.3252, 0.6551], ["O", 0.6483, 0.8232, 0.9622], ["Al", 0.656, 0.536, 0.737], ["O", 0.5177, 0.2149, 0.9129], ["O", 0.0198, 0.0178, 0.6575], ["O", 0.0186, 0.2819, 0.9148], ["O", 0.3541, 0.6633, 0.9597], ["O", 0.529, 0.6802, 0.9209], ["Al", 0.5595, 0.2679, 0.8747], ["Al", 0.4224, 0.6115, 0.6774], ["O", 0.4247, 0.9325, 0.8463], ["Al", 0.7577, 0.8925, 0.8792], ["O", 0.6071, 0.8912, 0.7601], ["Al", 0.6051, 0.0235, 0.8452], ["Al", 0.0447, 0.4783, 0.7933], ["O", 0.8571, 0.4714, 0.9441], ["Al", 0.9352, 0.6597, 0.941], ["O", 0.3183, 0.1231, 0.9608], ["O", 0.1385, 0.4126, 0.8096], ["O", 0.0785, 0.5569, 0.9086], ["Ga", 0.3314, 0.4958, 0.7399], ["Al", 0.9108, 0.1106, 0.9343], ["Al", 0.1661, 0.3053, 0.6877], ["Al", 0.4673, 0.1703, 0.671], ["O", 0.74, 0.5532, 0.8037], ["O", 0.6643, 0.3879, 0.7511], ["O", 0.653, 0.1985, 0.8545], ["O", 0.3741, 0.7973, 0.9128], ["O", 0.6007, 0.6526, 0.8146], ["Al", 0.7604, 0.0204, 0.782], ["O", 0.8275, 0.6331, 0.6554], ["Al", 0.2005, 0.308, 0.8213]]}, "structure_after_r2scan": {"lattice_angstrom": [[9.567, 5.524, 0.0], [-9.567, 5.524, 0.0], [0.0, 0.0, 45.601]], "sites_fractional": [["Ga", 0.9863, 0.4858, 0.616], ["Ga", 0.1648, 0.8326, 0.6145], ["Ga", 0.0033, 0.0027, 0.6161], ["Ga", 0.1627, 0.3326, 0.6144], ["Ga", 0.3337, 0.6711, 0.617], ["Ga", 0.3265, 0.1631, 0.6139], ["Ga", 0.4972, 0.502, 0.615], ["Ga", 0.672, 0.8303, 0.615], ["Ga", 0.4978, 0.002, 0.6165], ["Ga", 0.6603, 0.3322, 0.6155], ["Ga", 0.8315, 0.6627, 0.6144], ["Ga", 0.8319, 0.163, 0.6151], ["N", 0.1599, 0.6597, 0.6034], ["N", 0.3309, 0.9972, 0.6002], ["N", 0.1641, 0.1668, 0.6003], ["N", 0.3311, 0.5038, 0.6018], ["N", 0.5039, 0.8362, 0.6028], ["N", 0.4934, 0.333, 0.6012], ["N", 0.6662, 0.6637, 0.6002], ["N", 0.8352, 0.9991, 0.6011], ["N", 0.6653, 0.1664, 0.6022], ["N", 0.8278, 0.496, 0.6003], ["N", 0.9979, 0.833, 0.6018], ["N", 0.9946, 0.3286, 0.6001], ["Ga", 0.1656, 0.665, 0.5593], ["Ga", 0.3334, 0.9998, 0.5581], ["Ga", 0.1662, 0.1666, 0.5581], ["Ga", 0.3332, 0.5008, 0.5588], ["Ga", 0.5009, 0.8342, 0.5592], ["Ga", 0.4993, 0.3337, 0.5585], ["Ga", 0.6667, 0.6662, 0.558], ["Ga", 0.8341, 0.0002, 0.5585], ["Ga", 0.6666, 0.1667, 0.559], ["Ga", 0.8326, 0.4993, 0.5582], ["Ga", 0.9996, 0.8337, 0.5587], ["Ga", 0.9991, 0.3328, 0.5581], ["N", 0.0, 0.5, 0.5443], ["N", 0.1667, 0.8333, 0.5443], ["N", 0.0, 0.0, 0.5443], ["N", 0.1667, 0.3333, 0.5443], ["N", 0.3333, 0.6667, 0.5443], ["N", 0.3333, 0.1667, 0.5443], ["N", 0.5, 0.5, 0.5443], ["N", 0.6667, 0.8333, 0.5443], ["N", 0.5, 0.0, 0.5443], ["N", 0.6667, 0.3333, 0.5443], ["N", 0.8333, 0.6667, 0.5443], ["N", 0.8333, 0.1667, 0.5443], ["Ga", 0.0, 0.5, 0.5014], ["Ga", 0.1667, 0.8333, 0.5014], ["Ga", 0.0, 0.0, 0.5014], ["Ga", 0.1667, 0.3333, 0.5014], ["Ga", 0.3333, 0.6667, 0.5014], ["Ga", 0.3333, 0.1667, 0.5014], ["Ga", 0.5, 0.5, 0.5014], ["Ga", 0.6667, 0.8333, 0.5014], ["Ga", 0.5, 0.0, 0.5014], ["Ga", 0.6667, 0.3333, 0.5014], ["Ga", 0.8333, 0.6667, 0.5014], ["Ga", 0.8333, 0.1667, 0.5014], ["N", 0.1667, 0.6667, 0.4873], ["N", 0.3333, 1.0, 0.4873], ["N", 0.1667, 0.1667, 0.4873], ["N", 0.3333, 0.5, 0.4873], ["N", 0.5, 0.8333, 0.4873], ["N", 0.5, 0.3333, 0.4873], ["N", 0.6667, 0.6667, 0.4873], ["N", 0.8333, 1.0, 0.4873], ["N", 0.6667, 0.1667, 0.4873], ["N", 0.8333, 0.5, 0.4873], ["N", 0.0, 0.8333, 0.4873], ["N", 1.0, 0.3333, 0.4873], ["Ga", 0.1667, 0.6667, 0.4444], ["Ga", 0.3333, 1.0, 0.4444], ["Ga", 0.1667, 0.1667, 0.4444], ["Ga", 0.3333, 0.5, 0.4444], ["Ga", 0.5, 0.8333, 0.4444], ["Ga", 0.5, 0.3333, 0.4444], ["Ga", 0.6667, 0.6667, 0.4444], ["Ga", 0.8333, 1.0, 0.4444], ["Ga", 0.6667, 0.1667, 0.4444], ["Ga", 0.8333, 0.5, 0.4444], ["Ga", 0.0, 0.8333, 0.4444], ["Ga", 1.0, 0.3333, 0.4444], ["N", 0.0, 0.5, 0.4304], ["N", 0.1667, 0.8333, 0.4304], ["N", 0.0, 0.0, 0.4304], ["N", 0.1667, 0.3333, 0.4304], ["N", 0.3333, 0.6667, 0.4304], ["N", 0.3333, 0.1667, 0.4304], ["N", 0.5, 0.5, 0.4304], ["N", 0.6667, 0.8333, 0.4304], ["N", 0.5, 0.0, 0.4304], ["N", 0.6667, 0.3333, 0.4304], ["N", 0.8333, 0.6667, 0.4304], ["N", 0.8333, 0.1667, 0.4304], ["Ga", 0.0, 0.5, 0.3875], ["Ga", 0.1667, 0.8333, 0.3875], ["Ga", 0.0, 0.0, 0.3875], ["Ga", 0.1667, 0.3333, 0.3875], ["Ga", 0.3333, 0.6667, 0.3875], ["Ga", 0.3333, 0.1667, 0.3875], ["Ga", 0.5, 0.5, 0.3875], ["Ga", 0.6667, 0.8333, 0.3875], ["Ga", 0.5, 0.0, 0.3875], ["Ga", 0.6667, 0.3333, 0.3875], ["Ga", 0.8333, 0.6667, 0.3875], ["Ga", 0.8333, 0.1667, 0.3875], ["N", 0.1667, 0.6667, 0.3734], ["N", 0.3333, 1.0, 0.3734], ["N", 0.1667, 0.1667, 0.3734], ["N", 0.3333, 0.5, 0.3734], ["N", 0.5, 0.8333, 0.3734], ["N", 0.5, 0.3333, 0.3734], ["N", 0.6667, 0.6667, 0.3734], ["N", 0.8333, 1.0, 0.3734], ["N", 0.6667, 0.1667, 0.3734], ["N", 0.8333, 0.5, 0.3734], ["N", 0.0, 0.8333, 0.3734], ["N", 1.0, 0.3333, 0.3734], ["H", 0.3333, 1.0, 0.3511], ["H", 0.1667, 0.1667, 0.3511], ["H", 0.3333, 0.5, 0.3511], ["H", 0.5, 0.8333, 0.3511], ["H", 0.6667, 0.6667, 0.3511], ["H", 0.6667, 0.1667, 0.3511], ["H", 0.8333, 0.5, 0.3511], ["H", 0.0, 0.8333, 0.3511], ["H", 1.0, 0.3333, 0.3511], ["Ga", 0.012, 0.5001, 0.9986], ["Ga", 0.1625, 0.8269, 0.9977], ["Ga", 0.0008, 0.0085, 0.9984], ["Ga", 0.1745, 0.3385, 0.9988], ["Ga", 0.3357, 0.6666, 0.0014], ["Ga", 0.3357, 0.1639, 0.0018], ["Ga", 0.5028, 0.5019, 0.0035], ["Ga", 0.6673, 0.8346, 0.0017], ["Ga", 0.5035, 0.9974, 0.9995], ["Ga", 0.667, 0.3329, 0.9998], ["Ga", 0.8336, 0.6725, 0.0018], ["Ga", 0.837, 0.1744, 0.9977], ["N", 0.1704, 0.6694, 0.0143], ["N", 0.3328, 0.9936, 0.0129], ["N", 0.1704, 0.1688, 0.0138], ["N", 0.3346, 0.5021, 0.0153], ["N", 0.5003, 0.8337, 0.0148], ["N", 0.5006, 0.3326, 0.015], ["N", 0.6697, 0.67, 0.0164], ["N", 0.835, 0.0053, 0.013], ["N", 0.6685, 0.1665, 0.0136], ["N", 0.8394, 0.5022, 0.0119], ["N", 0.0049, 0.8415, 0.0127], ["N", 0.0053, 0.3323, 0.014], ["Ga", 0.167, 0.6672, 0.0569], ["Ga", 0.333, 0.998, 0.0564], ["Ga", 0.1668, 0.1673, 0.0566], ["Ga", 0.3324, 0.4998, 0.0575], ["Ga", 0.4998, 0.8335, 0.0573], ["Ga", 0.5001, 0.3329, 0.0575], ["Ga", 0.6673, 0.6675, 0.0582], ["Ga", 0.8342, 0.0017, 0.0563], ["Ga", 0.6674, 0.1663, 0.0565], ["Ga", 0.8345, 0.4999, 0.0561], ["Ga", 0.0018, 0.8357, 0.0563], ["Ga", 0.0007, 0.3328, 0.0565], ["N", 0.0, 0.5, 0.071], ["N", 0.1667, 0.8333, 0.071], ["N", 0.0, 0.0, 0.071], ["N", 0.1667, 0.3333, 0.071], ["N", 0.3333, 0.6667, 0.071], ["N", 0.3333, 0.1667, 0.071], ["N", 0.5, 0.5, 0.071], ["N", 0.6667, 0.8333, 0.071], ["N", 0.5, 0.0, 0.071], ["N", 0.6667, 0.3333, 0.071], ["N", 0.8333, 0.6667, 0.071], ["N", 0.8333, 0.1667, 0.071], ["Ga", 0.0, 0.5, 0.1139], ["Ga", 0.1667, 0.8333, 0.1139], ["Ga", 0.0, 0.0, 0.1139], ["Ga", 0.1667, 0.3333, 0.1139], ["Ga", 0.3333, 0.6667, 0.1139], ["Ga", 0.3333, 0.1667, 0.1139], ["Ga", 0.5, 0.5, 0.1139], ["Ga", 0.6667, 0.8333, 0.1139], ["Ga", 0.5, 0.0, 0.1139], ["Ga", 0.6667, 0.3333, 0.1139], ["Ga", 0.8333, 0.6667, 0.1139], ["Ga", 0.8333, 0.1667, 0.1139], ["N", 0.1667, 0.6667, 0.1279], ["N", 0.3333, 1.0, 0.1279], ["N", 0.1667, 0.1667, 0.1279], ["N", 0.3333, 0.5, 0.1279], ["N", 0.5, 0.8333, 0.1279], ["N", 0.5, 0.3333, 0.1279], ["N", 0.6667, 0.6667, 0.1279], ["N", 0.8333, 1.0, 0.1279], ["N", 0.6667, 0.1667, 0.1279], ["N", 0.8333, 0.5, 0.1279], ["N", 0.0, 0.8333, 0.1279], ["N", 1.0, 0.3333, 0.1279], ["Ga", 0.1667, 0.6667, 0.1709], ["Ga", 0.3333, 1.0, 0.1709], ["Ga", 0.1667, 0.1667, 0.1709], ["Ga", 0.3333, 0.5, 0.1709], ["Ga", 0.5, 0.8333, 0.1709], ["Ga", 0.5, 0.3333, 0.1709], ["Ga", 0.6667, 0.6667, 0.1709], ["Ga", 0.8333, 1.0, 0.1709], ["Ga", 0.6667, 0.1667, 0.1709], ["Ga", 0.8333, 0.5, 0.1709], ["Ga", 0.0, 0.8333, 0.1709], ["Ga", 1.0, 0.3333, 0.1709], ["N", 0.0, 0.5, 0.1849], ["N", 0.1667, 0.8333, 0.1849], ["N", 0.0, 0.0, 0.1849], ["N", 0.1667, 0.3333, 0.1849], ["N", 0.3333, 0.6667, 0.1849], ["N", 0.3333, 0.1667, 0.1849], ["N", 0.5, 0.5, 0.1849], ["N", 0.6667, 0.8333, 0.1849], ["N", 0.5, 0.0, 0.1849], ["N", 0.6667, 0.3333, 0.1849], ["N", 0.8333, 0.6667, 0.1849], ["N", 0.8333, 0.1667, 0.1849], ["Ga", 0.0, 0.5, 0.2278], ["Ga", 0.1667, 0.8333, 0.2278], ["Ga", 0.0, 0.0, 0.2278], ["Ga", 0.1667, 0.3333, 0.2278], ["Ga", 0.3333, 0.6667, 0.2278], ["Ga", 0.3333, 0.1667, 0.2278], ["Ga", 0.5, 0.5, 0.2278], ["Ga", 0.6667, 0.8333, 0.2278], ["Ga", 0.5, 0.0, 0.2278], ["Ga", 0.6667, 0.3333, 0.2278], ["Ga", 0.8333, 0.6667, 0.2278], ["Ga", 0.8333, 0.1667, 0.2278], ["N", 0.1667, 0.6667, 0.2419], ["N", 0.3333, 1.0, 0.2419], ["N", 0.1667, 0.1667, 0.2419], ["N", 0.3333, 0.5, 0.2419], ["N", 0.5, 0.8333, 0.2419], ["N", 0.5, 0.3333, 0.2419], ["N", 0.6667, 0.6667, 0.2419], ["N", 0.8333, 1.0, 0.2419], ["N", 0.6667, 0.1667, 0.2419], ["N", 0.8333, 0.5, 0.2419], ["N", 0.0, 0.8333, 0.2419], ["N", 1.0, 0.3333, 0.2419], ["H", 0.3333, 1.0, 0.2642], ["H", 0.1667, 0.1667, 0.2642], ["H", 0.3333, 0.5, 0.2642], ["H", 0.5, 0.8333, 0.2642], ["H", 0.6667, 0.6667, 0.2642], ["H", 0.6667, 0.1667, 0.2642], ["H", 0.8333, 0.5, 0.2642], ["H", 0.0, 0.8333, 0.2642], ["H", 1.0, 0.3333, 0.2642], ["Al", 0.152, 0.8178, 0.7799], ["O", 0.6899, 0.0979, 0.8102], ["O", 0.182, 0.2734, 0.8596], ["O", 0.1958, 0.7185, 0.7015], ["Ga", 0.9576, 0.8167, 0.7393], ["Al", 0.9721, 0.9625, 0.8274], ["O", 0.3347, 0.4575, 0.9061], ["O", 0.7551, 0.2964, 0.6981], ["Al", 0.2058, 0.0774, 0.786], ["O", 0.0911, 0.4968, 0.9628], ["Al", 0.9078, 0.6139, 0.8173], ["O", 0.6647, 0.5454, 0.9206], ["Al", 0.3783, 0.5178, 0.9427], ["O", 0.3503, 0.1951, 0.7642], ["O", 0.3109, 0.9986, 0.6997], ["O", 0.1853, 0.1704, 0.9081], ["O", 0.3503, 0.6644, 0.7455], ["O", 0.3809, 0.4303, 0.8164], ["O", 0.9374, 0.7949, 0.8118], ["O", 0.8275, 0.7074, 0.962], ["Al", 0.8874, 0.2857, 0.678], ["Al", 0.5106, 0.5896, 0.8842], ["Al", 0.5675, 0.4777, 0.8217], ["Al", 0.5112, 0.8235, 0.9385], ["Ga", 0.6235, 0.8763, 0.7196], ["O", 0.5725, 0.7056, 0.7002], ["O", 0.5131, 0.5577, 0.6542], ["O", 0.6037, 0.9109, 0.8707], ["O", 0.6094, 0.2887, 0.9618], ["O", 0.694, 0.5444, 0.7001], ["O", 0.9397, 0.7064, 0.905], ["O", 0.4941, 0.984, 0.9577], ["O", 0.0486, 0.4655, 0.7533], ["O", 0.8236, 0.9264, 0.7976], ["O", 0.3099, 0.1445, 0.6541], ["Al", 0.1677, 0.0281, 0.6809], ["O", 0.8791, 0.1716, 0.7629], ["O", 0.9033, 0.6068, 0.8559], ["Al", 0.1707, 0.3205, 0.8954], ["O", 0.5184, 0.5351, 0.9645], ["Al", 0.4232, 0.7947, 0.7713], ["O", 0.4823, 0.2565, 0.7067], ["O", 0.9056, 0.42, 0.6531], ["O", 0.7946, 0.9707, 0.9149], ["O", 0.2061, 0.1847, 0.702], ["O", 0.833, 0.1327, 0.6562], ["Al", 0.2687, 0.9516, 0.8453], ["O", 0.4698, 0.0171, 0.6563], ["O", 0.0333, 0.7054, 0.7504], ["O", 0.8033, 0.974, 0.7076], ["O", 0.0798, 0.6598, 0.8023], ["Al", 0.6773, 0.3899, 0.927], ["O", 0.0981, 0.9472, 0.7621], ["O", 0.1204, 0.1356, 0.8091], ["O", 0.2458, 0.3466, 0.96], ["O", 0.5597, 0.4567, 0.8622], ["O", 0.4684, 0.4545, 0.7411], ["Al", 0.7169, 0.2729, 0.8192], ["O", 0.7306, 0.4079, 0.89], ["O", 0.3633, 0.7155, 0.6578], ["Ga", 0.0433, 0.7285, 0.6831], ["O", 0.3842, 0.7279, 0.8055], ["Al", 0.9717, 0.4033, 0.9342], ["O", 0.3001, 0.4765, 0.699], ["O", 0.8881, 0.9975, 0.8552], ["O", 0.0078, 0.2918, 0.7045], ["Al", 0.6797, 0.6607, 0.6739], ["O", 0.0176, 0.867, 0.7006], ["Al", 0.3923, 0.7998, 0.8712], ["Al", 0.4747, 0.1308, 0.9453], ["Al", 0.6346, 0.2722, 0.724], ["O", 0.2435, 0.9633, 0.8065], ["Al", 0.0727, 0.6013, 0.7281], ["O", 0.1135, 0.7573, 0.9574], ["O", 0.4088, 0.6429, 0.8613], ["O", 0.1951, 0.3176, 0.7472], ["Al", 0.2, 0.1759, 0.9459], ["Al", 0.7814, 0.4644, 0.6765], ["O", 0.1389, 0.3375, 0.6527], ["Al", 0.5265, 0.2523, 0.773], ["Al", 0.3419, 0.2711, 0.7294], ["O", 0.8578, 0.2111, 0.9576], ["O", 0.9364, 0.558, 0.7007], ["O", 0.4806, 0.9105, 0.7079], ["O", 0.5446, 0.1312, 0.7489], ["Al", 0.7654, 0.5879, 0.8832], ["O", 0.2088, 0.7812, 0.8675], ["O", 0.7004, 0.7135, 0.8779], ["Ga", 0.2116, 0.6795, 0.9358], ["Al", 0.663, 0.6759, 0.944], ["Al", 0.4236, 0.6162, 0.8224], ["O", 0.5687, 0.2963, 0.8092], ["O", 0.32, 0.8734, 0.7614], ["Al", 0.0205, 0.2917, 0.7443], ["Al", 0.2106, 0.1316, 0.8708], ["Al", 0.401, 0.9809, 0.7311], ["O", 0.7709, 0.7107, 0.7538], ["O", 0.172, 0.8431, 0.6553], ["Al", 0.043, 0.6667, 0.8809], ["O", 0.8732, 0.4191, 0.8098], ["Al", 0.764, 0.7402, 0.7959], ["Al", 0.8519, 0.99, 0.6714], ["O", 0.0231, 0.075, 0.9586], ["O", 0.1148, 0.9699, 0.8545], ["Al", 0.3416, 0.8564, 0.6789], ["O", 0.7342, 0.8286, 0.6536], ["O", 0.3726, 0.1477, 0.8625], ["O", 0.6204, 0.326, 0.6552], ["O", 0.6482, 0.8244, 0.962], ["Al", 0.654, 0.542, 0.7374], ["O", 0.5185, 0.2185, 0.9125], ["O", 0.0185, 0.0202, 0.6575], ["O", 0.0163, 0.2847, 0.9145], ["O", 0.3554, 0.6669, 0.9593], ["O", 0.529, 0.6812, 0.9204], ["Al", 0.5552, 0.2738, 0.8743], ["Al", 0.4205, 0.6152, 0.6779], ["O", 0.4245, 0.9404, 0.846], ["Al", 0.7569, 0.8991, 0.8791], ["O", 0.6061, 0.9007, 0.7606], ["Al", 0.6047, 0.0315, 0.8453], ["Al", 0.0419, 0.4858, 0.7937], ["O", 0.8568, 0.4732, 0.9431], ["Al", 0.9352, 0.6619, 0.9411], ["O", 0.3181, 0.1261, 0.9603], ["O", 0.1324, 0.4166, 0.8099], ["O", 0.08, 0.5618, 0.9081], ["Ga", 0.3299, 0.5014, 0.7406], ["Al", 0.9089, 0.1141, 0.9341], ["Al", 0.1642, 0.3113, 0.6882], ["Al", 0.4645, 0.1705, 0.6717], ["O", 0.7361, 0.5601, 0.8046], ["O", 0.6619, 0.394, 0.7516], ["O", 0.6511, 0.2055, 0.8546], ["O", 0.3755, 0.8016, 0.9125], ["O", 0.5953, 0.66, 0.8139], ["Al", 0.7587, 0.0282, 0.7823], ["O", 0.8197, 0.6317, 0.6549], ["Al", 0.1964, 0.3133, 0.8212]]}, "definitions": "The barrier for holes is the channel's valence edge less the insulator's, and that for electrons is the insulator's conduction edge less the channel's. By our own rule, the glass's valence edge passes over one filled level for every 20 anions, which in oxides usually puts it 0.2 to 0.7 eV under the highest, and with nitrogen can put it further. Its conduction edge passes over up to as many empty levels that are spread over fewer than ten atoms.", "run_times": ["r²SCAN and HSE06 on the channel's crystal (4 atoms): 11 s on 16 vCPUs (Intel Xeon).", "melt, quench and vibrations of the glass with PET-MAD, 6 runs (125 atoms): 2,882 to 3,469 s each on 4 vCPUs (AMD EPYC).", "r²SCAN relaxation of the glass in the DFT code, 6 runs (125 atoms): 82 to 259 s each on 16 vCPUs (AMD EPYC).", "levels of the glass in the DFT code, once with HSE06 and twice with dielectric-dependent PBE0, 6 runs (125 atoms): 186 to 327 s each on 16 vCPUs (AMD EPYC).", "melt and quench of the insulator on the channel with PET-MAD, 10 runs (307 atoms): 750 to 2,864 s each on 16 vCPUs (AMD EPYC, Intel Xeon).", "r²SCAN relaxation of the stack in the DFT code, 10 runs (397 atoms): 287 to 621 s each on 16 vCPUs (AMD EPYC, Intel Xeon)."]}